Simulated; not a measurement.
{"film": "Ni", "face": "Ni(111)", "precursor": "Ni(acac)2", "co_reactants": ["NH3", "H2"], "abbreviations": {"Hacac": "acetylacetone (enol), C5H8O2", "acac": "acetylacetonate, C5H7O2"}, "about": "A calculated cycle of thermal atomic layer deposition (ALD), in growth on one face of the film itself, so it says nothing of nucleation on another material. Its values are calculated, and use a measurement only where they say so. The precursor and the process may never have been tried, and volatility wasn't calculated. * marks an adsorbed species, (g) a gas and (s) a solid. Formulas show which atoms are joined, and no multiple bonds.", "caveat": "In rev-vdW-DF2's tests of this slab with Cl, CO and an adatom, a finer k-mesh than the energies' moved an energy of adsorption by up to 0.01 eV (0.8%), a wider cell (where the site was the same) by 0.007 eV (0.4%), and more held layers by 0.01 eV (0.6%), where the percentages are of those energies' mean size. r²SCAN+rVV10 makes the clean slab a stronger magnet than rev-vdW-DF2 does (0.81 μB an atom against 0.65), and can stand apart on it: counted from CH₄ and H₂, it puts a C atom 0.48 eV higher, against at most 0.13 on the pure metals without spin.", "series": ["Thermal ALD on Ni(111) with NH3 and then H2, in which the metal's precursor changes", "Thermal ALD on Ni(111) from Ni(acac)2, in which the co-reactant changes", "Thermal ALD from Ni(acac)2 and NH3 and then H2, in which the film or its face changes"], "conditions": "Ni(acac)2 at 10 Pa for 2 s, then NH3 at 100 Pa for 10 s, then H2 at 100 Pa for 10 s, each followed by 5 s in vacuum.", "method": {"slab": "The slab was cut from the crystal at rev-vdW-DF2's lattice (a = 3.497 Å), and is 6.1 Å thick, with its lowest 50% of atoms held. It's a magnet in rev-vdW-DF2, with up to 0.7 μB on an atom, and the learned potentials that proposed its structures take no spin.", "dft": "Plane-wave PAW DFT in our DFT code. Each adsorbed fragment and each step was calculated alone on a slab about 11 to 14 Å wide. Learned potentials proposed poses and paths, and rev-vdW-DF2 gave the structures and the adsorbates' harmonic vibrations. r²SCAN+rVV10, optB88-vdW and RPBE are single points on those. optB88-vdW is close kin to rev-vdW-DF2, so their agreement shows little. RPBE has no dispersion, and can leave a molecule unbound on those structures, which acts as a false barrier to its landing, so its kinetics means little for bulky precursors.", "network": "The steps were listed by rule: the loss of each ligand, the scissions of small fragments, chosen transfers of H and of ligands, and the ways to volatile products. A step outside that list may be faster. A metal complex or silane that any of our cycles doses is taken only in the pose in which it lands, even where a step makes it on the face. Some have a form that is lower by 0.2 to about 2 eV, so such a step can be far too slow. A larger ligand breaks down only by the one or two routes that a rough search with the learned potential PET-MAD found easiest, and takes H in one order. That choice matters: for one Ru precursor, adding other cycles' carbon fragments cut the growth 7 to 600 times, and the precursor's own deposition thousands of times.", "rates": "Harmonic transition-state theory, on the adsorbates' own modes less a saddle's lowest, with those under 50 cm⁻¹ raised to that, and ideal gases with their full entropy. There's no tunnelling, and equivalent paths count once. Diffusion and a molecule's landing in its adsorbed state are assumed to have no barrier. An atom joins or leaves a solid, with no barrier, as a bare adatom. On a flat face a lone one usually lies well above the solid, so the last ligand may leave more easily at a real step or island. A metal atom can also do so with one of the face's O, as at a kink, and in a further run with one halogen. Either can give etching, which may or may not be real. Where DFT's layers of a compound film's own elements, or of Al or Zn, gather into islands, atoms also pass straight between those and the solids, which can speed etching as well as growth, though a step's values are a lone adatom's. Other atoms first have to leave theirs.", "simulation": "Our own mean-field rate equations, with 15 sites a nm² and nothing fitted to measurements, ran from the clean face for up to 100 cycles. Residues can go on building up for thousands, so even a growth that isn't marked as still changing may later fall, or stop. By-products never return, one with a metal, Si or B but no C or H leaves no faster than its vapour pressure in that functional allows (where it isn't also a reactant, and the calculated solids and 100 Pa of O2 can make it up; RPBE's is often many powers of ten above the others', and can give false etching), and the face keeps its structure. In a cycle, residues stay on top and block the face, and a solid that their chemical potentials favour is only noted. The precursor was also run by itself, on the steps that all its cycles on this face share, and once more with its metal's carbides, nitrides, oxides and phosphides free to grow and one atomic layer of the film within reach. Any carbon of its own can also become graphite, with no barrier, in a third such run, and in no other. In those three its own O, and its N except on a nitride, are crowded as its other fragments are. No other solid has a surface of its own, so the model can miss the growth of an oxide that ends a real window. The cycles ended sooner only where they repeated exactly, or were very slow to integrate. Any others are marked as still changing if their deposit varied by over 5% plus 0.005 atoms a nm² in the last 30, unless they swing. A swing's mean can depend on the time steps. Bare foreign adatoms that are under 1e-20 a site name no solid, unless the face also holds islands of them, or bare carbon chains.", "crowding": "A fragment's binding weakens as in DFT's layers of it, or of one with the same two or more atoms other than H, and steeply beyond the densest, which a small cell can make too sharp for a large ligand. Any other, and NH3, is raised by the layer's spreading pressure times its van der Waals footprint, and if it's volatile by at most its binding. Any attraction in DFT's layers is left out, unless single atoms gather into islands. A gas with a calculated vapour pressure counts as volatile above 1e-4 Pa, a sharp switch that can itself start or stop the growth. Only this cycle's own layers lend their curves, so another cycle on this face may crowd the same fragment differently. A molecule that may lie on top of the layer takes almost no room, so one that evaporates slowly can pile up past a layer. A metal complex's saddle is raised as its reactants are, and any other by the mean of its two sides. There are no hydrogen bonds between unlike species, so NH3 and H2O are hindered too much. In 5678 of our rev-vdW-DF2 calculations of a fragment or a saddle in a layer of another, made after this rule was chosen, the mean rise was 0.52 eV, and 0.80 eV by this rule, whose mean error was 0.50 eV (77% of the rises' mean size). 40% of those layers were of O, CO, Cl or F, and 75% on pure metals. A full layer can jam, since a step's products need their whole size in it, which can give a false lack of growth. Growth can be very sensitive to those sizes: making one residue 7% smaller cut one cycle's a hundredfold, and giving fragments that differ only in H their own sizes, in place of one, moved some onsets by over 200 K, in several functionals alike. The model also assumes that H crowds only H, that bare metal atoms crowd only each other, that a co-reactant's own O, N, halogen, Si, B, Al or Zn species crowd only each other (but for O beside a halide or oxide precursor), and that all the rest crowd each other. In DFT's layers those groups do crowd each other. The assumption stands in for a real layer's defects and for reactions on top of it, so the groups' amounts can add up to more than a real face holds. One further run has a single group. Where a layer was calculated in two cells, and its lone fragment binds more strongly in the wider one than in the narrower, that gain is left out, as is any smaller repulsion."}, "checks_against_measurements": ["This model missed our pass mark against published processes (70% of each outcome right, and temperatures within 50 K, better than guessing their median and 75% in order). So did an earlier version, whose cases guided its changes. It ran at its own doses, on flat faces, and is fitted to no case, but wasn't built blind to any. Growth counted, self-limited or not, at any temperature that the paper tried, unless one foreign solid stayed favoured. The figures are rev-vdW-DF2's. Its new cases are too few for a pass. Of 6 processes that grew the metal, it grew it in 3, but all of those are just old cases with one more dose. In 6 that grew an oxide or a nitride, it grew no metal, but nothing else either. For 7 precursors, its temperatures of decomposition were a mean 219 K from the published ones (42% of the absolute temperature; +162 K with its sign), or 120 K (23%; +40 K) if their carbon can become graphite, against 85 K for guessing their median. Many of the published ones are only upper bounds, and one is disputed. On the old cases, which are no test of the changes, it grew the metal in 19 of the 24 that did (RPBE in 4, and rev-vdW-DF2 in 2 if every adsorbate crowds every other), and wrongly in 3 of the 11 that didn't. It was off by 78 K (16%; +58 K) in 18 lowest reported temperatures of growth, against 47 K for guessing, and by 267 K (50%; +255 K) in 8 of decomposition, or 126 K (24%; +37 K) with graphite, against 86 K. Temperatures outside 50 to 650 °C count as those ends, and without graphite 9 of the 15 precursors didn't decompose below 650 °C. Most of the processes that grew the metal burn the ligands of Ru, Rh or Ir, and none confirms the model's growth from a chloride, or of a silicide or an aluminide.", "The model also missed our pass mark on published processes for Co, Cu, Ni, Pt, W and four nitrides, with no silicide or aluminide among them. They were listed beforehand, but the model was then changed after runs on closely related cycles, and a few weren't calculated. In rev-vdW-DF2 it grew the metal in 13 of 15 that did (7 if every adsorbate crowds every other, and 4 in RPBE), though two of those were only a Cu precursor's own decomposition. The count stayed at 13 until more of nitrogen's steps were added, which made it 14, but that came after these results had been seen, so the gain is no test. It grew the metal in just 2 of 12 more that had been set aside as poorer tests. It grew a conducting nitride in 2 of 10 that did, and only from 450 °C. Of 28 that gave an oxide, another nitride or nothing, it wrongly grew the conductor in 11 (4 with that crowding), and nothing in 14. With O₂ or O₃ as the only co-reactant, all 12 processes of Co, Cu, Ni and W really gave oxides, but it gave the metal in 7. It was off by a mean 122 K (23% of the absolute temperature; +89 K with its sign) in 11 lowest reported temperatures of growth, most of all on the nitrides, against 79 K for guessing their median. In 11 temperatures of decomposition, many only bounds and none on Cu or Ni, it was off by 264 K (51%; +264 K), or 135 K (26%; +84 K) with graphite, against 66 K. Those figures count as 650 °C the 2 that didn't grow below that, and the 7 that didn't decompose (1 with graphite).", "Against the tabulated enthalpies of 26 whole reactions of 12 precursors (halides, carbonyls and RuO₄), for each molecule of precursor, the mean absolute error was 1.57 eV (47% of the mean size) in rev-vdW-DF2, 1.59 (47%) in r²SCAN+rVV10, 1.94 (57%) in optB88-vdW and 1.76 (52%) in RPBE. Every one was too far uphill in every method, so the methods' spread doesn't show this error. VASP repeated three of them in all but RPBE, and was a further 0.05 to 0.36 eV uphill (2% to 13% of the error). In rev-vdW-DF2, 93 differences between them of over 0.3 eV (5.1 on average) were 15% off, and 95% had the right sign. So rev-vdW-DF2 missed our pass mark (0.5 eV and 15%). For 3 that burn two precursors' ligands, the mean absolute error was 5.53 eV (8.9% of the mean size) in rev-vdW-DF2, 4.46 (7.1%) in r²SCAN+rVV10, 5.67 (9.1%) in optB88-vdW and 4.88 (7.8%) in RPBE. So rev-vdW-DF2 missed our pass mark (the same).", "Against 15 barriers of small molecules on Ru, Rh, Ir and NiAl, derived from measurements (three are those of functionals that match molecular beams, one of them RPBE), the mean absolute error was 0.41 eV (46% of the mean size) in rev-vdW-DF2, 0.50 (55%) in r²SCAN+rVV10, 0.35 (39%) in optB88-vdW and 0.16 (18%) in RPBE. On average rev-vdW-DF2 put the 7 from the gas 0.56 eV (77%) too low, the 5 splittings on the surface 0.29 eV (31%) too low and the 3 recombinations 0.28 eV (22%) too high. In rev-vdW-DF2, 29 differences between them of over 0.2 eV (0.87 on average) were 58% off, and 86% had the right sign. So rev-vdW-DF2 missed our pass mark (0.2 eV and 25%, with differences under 50% off and 85% right in sign). RPBE met it. Trends between faces are barely tested. No measured case had a halogen, a precursor or a large ligand, or was on Mo or a silicide.", "Against 9 binding energies of H, O and small molecules on Ru, Rh and Ir, derived from measurements, the mean absolute error was 0.33 eV (29% of the mean size) in rev-vdW-DF2, 0.49 (43%) in r²SCAN+rVV10, 0.33 (29%) in optB88-vdW and 0.29 (25%) in RPBE. In rev-vdW-DF2, all of them were too strong. RPBE's error is mostly that of NH₃ and two alkanes, which it binds too weakly or not at all. In rev-vdW-DF2, 7 differences between them of over 0.2 eV (0.61 on average) were 25% off, and 100% had the right sign. So rev-vdW-DF2 missed our pass mark (0.2 eV and 25%, with differences under 50% off and 85% right in sign). Trends between faces are barely tested. No measured case had a halogen, a precursor or a large ligand, or was on Mo or a compound."], "this_network": {"fragments": 61, "steps": {"with a saddle": 97, "with no saddle on their lowest proposed path": 1}, "layers": 17}, "how_steps_are_given": "Each functional's list is the reaction energy and the barrier (electronic, in eV), and log10 of the rate constant per second at 200, 300 and 400 °C. All are for the bare face, and count from reactants that lie apart, so crowding changes them. A rate is the constant times each reactant's coverage, and a landing's is for one site at its dose's pressure. The bonds and the prefactor are rev-vdW-DF2's, and the prefactor goes with the electronic barrier at 300 °C. The lists of fastest steps rank only scissions, chosen transfers and desorption, and not additions or most other reverse steps, which may be faster.", "cycle": {"simulation": "rev-vdW-DF2's at 325 °C", "outcome": "self-limited growth", "its last cycle's balance for each Ni atom, to two figures, without traces but with side reactions, which an endless supply of gas can make huge": "Ni(acac)2(g) + 66 NH3(g) → Ni(s) + 6 HCN(g) + 4 CO(g) + 100 H2(g) + 30 N2(g)", "route": "One closed route along that cycle's net flows, for one unit of Ni. Others run beside it, so its net reaction needn't be the balance. On balance this route takes up no H2.", "net": {"reaction": "Ni(acac)2(g) + 6 NH3(g) → Ni(s) + 6 HCN(g) + 4 CO(g) + 13 H2(g)", "electronic energy, and free energy at 200, 300 and 400 °C with each gas at 1 bar, in eV": {"rev-vdW-DF2": [19.12, 5.39, 3.2, 0.98], "r²SCAN+rVV10": [21.38, 7.65, 5.46, 3.24], "optB88-vdW": [18.32, 4.59, 2.4, 0.18], "RPBE": [17.22, 3.49, 1.3, -0.92]}, "agreement": "The functionals agree on the sign at 300 °C, where they differ by up to 4.16 eV, or 135% of its mean size.", "by_other_methods": {"about": "Enthalpy at 298 K, partly from measurement. The gases and the solid's free atoms are in each method, in Gaussians, with rev-vdW-DF2's vibrations. The atoms condense by their elements' measured enthalpies of sublimation (CRC Handbook, 2000), and a compound forms from its elements in rev-vdW-DF2. It has no spin–orbit coupling, whose lowering of a heavy atom would put deposition further downhill. No rate or simulation uses it. Against the tabulated enthalpies of 12 reductions of gaseous halides and oxides by H₂, the mean absolute error was 0.46 eV (20% of the mean size) in ωB97M-V, 0.55 (23%) in ωB97M(2) and 0.35 (15%) in CCSD(T). So ωB97M-V missed our pass mark (0.5 eV and 15%). On the 26 reactions by which the slabs' methods were checked, the mean absolute error was 0.72 eV (21% of the mean size) in ωB97M-V, 0.85 (25%) in ωB97M(2) and 0.32 (9.4%) in CCSD(T). On the 3 that burn ligands, the mean absolute error was 1.68 eV (2.7% of the mean size) in ωB97M-V, 1.68 (2.7%) in ωB97M(2) and 0.32 (2.1%) in CCSD(T) (on the 1 that gave a value). No scored case had Rh or Ir. The double hybrid ωB97M(2) can break down on Ni and Co complexes: it gives 4.0 eV for Ni(CO)4 → Ni + 4 CO, over twice CCSD(T)'s 1.9. No scored case had Co.", "enthalpy_at_25_°C_eV": {"CCSD(T)": 14.11, "ωB97M-V": 15.0, "ωB97M(2)": 14.95}}}, "doses": [{"dose": "Ni(acac)2", "sum": "Ni(acac)2(g) → Ni(s) + 4 CO(g) + 7 H2(g) + 3 C2*", "steps": [{"step": "Ni(acac)2(g) → Ni(acac)2*", "rev-vdW-DF2": [-2.17, 0.0, 3.7, 3.7, 3.6], "r²SCAN+rVV10": [-2.93, 0.0, 3.7, 3.7, 3.6], "optB88-vdW": [-2.18, 0.0, 3.7, 3.7, 3.6], "RPBE": [1.53, 1.53, -20.2, -17.4, -15.4]}, {"step": "Ni(acac)2* → Ni(CH3C(O)CHC(CH2)O)(acac)* + H*", "rev-vdW-DF2": [-0.3, 0.44, 10.3, 10.9, 11.4], "r²SCAN+rVV10": [-0.62, 0.17, 13.0, 13.1, 13.1], "optB88-vdW": [-0.28, 0.49, 9.8, 10.5, 11.0], "RPBE": [-0.27, 0.43, 10.5, 11.1, 11.5], "bonds_at_the_saddle": "C–H 1.45 Å", "log10_prefactor": 14.8}, {"step": "Ni(CH3C(O)CHC(CH2)O)(acac)* → Ni(acac)* + CH3C(O)CHC(CH2)O*", "rev-vdW-DF2": [0.56, 0.98, 3.1, 5.0, 6.2], "r²SCAN+rVV10": [0.72, 1.06, 2.3, 4.2, 5.6], "optB88-vdW": [0.54, 0.96, 3.4, 5.2, 6.4], "RPBE": [-0.55, 0.63, 6.8, 8.0, 8.8], "bonds_at_the_saddle": "Ni–O 2.53 Å", "log10_prefactor": 13.6}, {"step": "Ni(acac)* → Ni(CH3C(O)CHC(CH2)O)* + H*", "rev-vdW-DF2": [-0.26, 0.46, 8.8, 9.4, 9.8], "r²SCAN+rVV10": [-0.41, 0.36, 9.8, 10.2, 10.5], "optB88-vdW": [-0.16, 0.6, 7.3, 8.1, 8.7], "RPBE": [0.6, 1.32, -0.3, 1.8, 3.3], "bonds_at_the_saddle": "C–H 1.45 Å", "log10_prefactor": 13.4}, {"step": "Ni(CH3C(O)CHC(CH2)O)* → Ni* + CH3C(O)CHC(CH2)O*", "rev-vdW-DF2": [0.57, 0.85, 4.1, 5.7, 6.8], "r²SCAN+rVV10": [0.6, 0.94, 3.2, 4.9, 6.1], "optB88-vdW": [0.65, 0.84, 4.2, 5.8, 6.8], "RPBE": [0.79, 0.92, 3.3, 5.0, 6.2], "bonds_at_the_saddle": "Ni–O 2.52 Å", "log10_prefactor": 13.1}, {"step": "CH3C(O)CHC(CH2)O* → CH2C(O)CHC(CH2)O* + H*", "times": "2", "rev-vdW-DF2": [-0.03, 0.59, 7.7, 8.6, 9.2], "r²SCAN+rVV10": [-0.01, 0.77, 5.8, 7.0, 7.9], "optB88-vdW": [0.06, 0.66, 7.0, 8.0, 8.7], "RPBE": [0.25, 0.73, 6.3, 7.4, 8.2], "bonds_at_the_saddle": "C–H 1.47 Å", "log10_prefactor": 13.8}, {"step": "CH2C(O)CHC(CH2)O* → CH2C(O)CHCO* + CH2*", "times": "2", "rev-vdW-DF2": [0.37, 0.98, 4.1, 5.8, 7.0], "r²SCAN+rVV10": [0.48, 1.06, 3.2, 5.1, 6.4], "optB88-vdW": [0.49, 1.02, 3.7, 5.4, 6.7], "RPBE": [0.43, 0.96, 4.3, 5.9, 7.1], "bonds_at_the_saddle": "C–C 2.04 Å", "log10_prefactor": 14.4}, {"step": "CH2C(O)CHCO* → CH2C(CH)O* + CO*", "times": "2", "rev-vdW-DF2": [-0.39, 0.61, 7.4, 8.5, 9.2], "r²SCAN+rVV10": [-0.12, 0.84, 4.9, 6.4, 7.5], "optB88-vdW": [-0.4, 0.62, 7.3, 8.4, 9.2], "RPBE": [-0.54, 0.52, 8.3, 9.2, 9.9], "bonds_at_the_saddle": "C–C 1.86 Å", "log10_prefactor": 13.8}, {"step": "CH2C(CH)O* → CH2CO* + CH*", "times": "2", "rev-vdW-DF2": [-0.19, 0.53, 8.0, 9.0, 9.7], "r²SCAN+rVV10": [0.01, 0.6, 7.3, 8.4, 9.2], "optB88-vdW": [-0.16, 0.54, 7.9, 8.9, 9.6], "RPBE": [-0.27, 0.49, 8.5, 9.4, 10.0], "bonds_at_the_saddle": "C–C 1.92 Å", "log10_prefactor": 13.7}, {"step": "CH2CO* → CHCO* + H*", "times": "2", "rev-vdW-DF2": [-0.42, 0.43, 10.0, 10.6, 11.0], "r²SCAN+rVV10": [-0.39, 0.49, 9.4, 10.1, 10.6], "optB88-vdW": [-0.33, 0.55, 8.8, 9.6, 10.2], "RPBE": [-0.35, 0.49, 9.4, 10.0, 10.5], "bonds_at_the_saddle": "C–H 1.39 Å", "log10_prefactor": 14.4}, {"step": "CHCO* → CO* + CH*", "times": "2", "rev-vdW-DF2": [-0.83, 0.31, 10.2, 10.8, 11.2], "r²SCAN+rVV10": [-0.58, 0.49, 8.3, 9.2, 9.8], "optB88-vdW": [-0.88, 0.3, 10.3, 10.9, 11.2], "RPBE": [-0.91, 0.24, 10.9, 11.4, 11.7], "bonds_at_the_saddle": "C–C 1.80 Å", "log10_prefactor": 13.5}, {"step": "CO* → CO(g)", "times": "4", "rev-vdW-DF2": [2.01, 2.01, -4.7, -1.1, 1.4], "r²SCAN+rVV10": [2.03, 2.03, -4.9, -1.3, 1.2], "optB88-vdW": [1.93, 1.93, -3.9, -0.4, 2.0], "RPBE": [1.48, 1.48, 1.0, 3.6, 5.4], "log10_prefactor": 16.5}, {"step": "CH2* → CH* + H*", "times": "2", "rev-vdW-DF2": [-0.38, 0.29, 10.8, 11.2, 11.5], "r²SCAN+rVV10": [-0.29, 0.35, 10.0, 10.6, 11.0], "optB88-vdW": [-0.36, 0.31, 10.5, 10.9, 11.3], "RPBE": [-0.33, 0.32, 10.4, 10.9, 11.3], "bonds_at_the_saddle": "C–H 1.67 Å", "log10_prefactor": 13.7}, {"step": "2 CH* → C2H2*", "times": "3", "rev-vdW-DF2": [-0.32, 0.75, 5.0, 6.5, 7.4], "r²SCAN+rVV10": [-0.52, 0.66, 6.0, 7.3, 8.1], "optB88-vdW": [-0.28, 0.78, 4.6, 6.1, 7.2], "RPBE": [-0.31, 0.78, 4.7, 6.2, 7.2], "bonds_at_the_saddle": "C–C 1.90 Å", "log10_prefactor": 13.0}, {"step": "C2H2* → CHC* + H*", "times": "3", "rev-vdW-DF2": [0.31, 1.13, 2.9, 4.8, 6.1], "r²SCAN+rVV10": [0.29, 1.13, 2.9, 4.8, 6.2], "optB88-vdW": [0.34, 1.17, 2.4, 4.4, 5.8], "RPBE": [0.39, 1.24, 1.7, 3.9, 5.3], "bonds_at_the_saddle": "C–H 1.77 Å", "log10_prefactor": 14.7}, {"step": "CHC* → C2* + H*", "times": "3", "rev-vdW-DF2": [0.51, 1.3, 1.0, 3.1, 4.7], "r²SCAN+rVV10": [0.42, 1.28, 1.2, 3.3, 4.8], "optB88-vdW": [0.53, 1.35, 0.4, 2.6, 4.2], "RPBE": [0.57, 1.35, 0.4, 2.7, 4.3], "bonds_at_the_saddle": "C–H 1.46 Å", "log10_prefactor": 14.5}, {"step": "2 H* → H2*, with no saddle by assumption", "times": "7", "note": "Many starts of H2* fell apart as they relaxed on the learned potential PET-MAD, so the simulation lets it split and rejoin with no saddle, beside any path that has one. DFT didn't test that.", "reaction_energy_eV": {"rev-vdW-DF2": 0.82, "r²SCAN+rVV10": 0.85, "optB88-vdW": 0.79, "RPBE": 0.76}}, {"step": "H2* → H2(g)", "times": "7", "rev-vdW-DF2": [0.26, 0.26, 11.8, 12.2, 12.4], "r²SCAN+rVV10": [0.35, 0.35, 10.9, 11.4, 11.7], "optB88-vdW": [0.2, 0.2, 12.5, 12.7, 12.9], "RPBE": [0.0, 0.0, 13.0, 13.1, 13.1], "log10_prefactor": 14.4}, {"step": "Ni* → Ni(s)", "reaction_energy_eV": {"rev-vdW-DF2": -1.17, "r²SCAN+rVV10": -1.26, "optB88-vdW": -1.11, "RPBE": -1.05}}]}, {"dose": "NH3", "sum": "6 NH3(g) + 3 C2* → 6 HCN(g) + 6 H2(g)", "steps": [{"step": "NH3(g) → NH3*", "times": "6", "rev-vdW-DF2": [-0.98, 0.0, 5.3, 5.2, 5.2], "r²SCAN+rVV10": [-1.05, 0.0, 5.3, 5.2, 5.2], "optB88-vdW": [-0.99, 0.0, 5.3, 5.2, 5.2], "RPBE": [-0.47, 0.0, 5.3, 5.2, 5.2]}, {"step": "NH3* + N* → NH2* + NH*", "times": "6", "rev-vdW-DF2": [-0.27, 0.93, 3.7, 5.1, 6.2], "r²SCAN+rVV10": [-0.42, 0.9, 4.0, 5.3, 6.3], "optB88-vdW": [-0.25, 0.94, 3.6, 5.1, 6.1], "RPBE": [-0.13, 0.98, 3.1, 4.7, 5.7], "bonds_at_the_saddle": "N–H 1.16 Å, N–H 1.55 Å", "log10_prefactor": 13.3}, {"step": "NH2* → NH* + H*", "times": "6", "rev-vdW-DF2": [-0.38, 0.74, 7.2, 8.2, 9.0], "r²SCAN+rVV10": [-0.31, 0.8, 6.5, 7.7, 8.5], "optB88-vdW": [-0.32, 0.82, 6.3, 7.5, 8.3], "RPBE": [-0.23, 0.87, 5.7, 7.0, 8.0], "bonds_at_the_saddle": "N–H 1.36 Å", "log10_prefactor": 14.7}, {"step": "NH* → H* + N*", "times": "12", "rev-vdW-DF2": [0.29, 1.37, 0.8, 3.1, 4.7], "r²SCAN+rVV10": [0.36, 1.47, -0.3, 2.2, 3.9], "optB88-vdW": [0.32, 1.43, 0.2, 2.6, 4.3], "RPBE": [0.35, 1.4, 0.5, 2.8, 4.4], "bonds_at_the_saddle": "N–H 1.39 Å", "log10_prefactor": 15.1}, {"step": "C2* + H* → CHC*", "times": "3", "rev-vdW-DF2": [-0.51, 0.79, 5.5, 6.9, 7.9], "r²SCAN+rVV10": [-0.42, 0.86, 4.7, 6.3, 7.4], "optB88-vdW": [-0.53, 0.82, 5.1, 6.6, 7.6], "RPBE": [-0.57, 0.78, 5.6, 7.0, 7.9], "bonds_at_the_saddle": "C–H 1.46 Å", "log10_prefactor": 13.8}, {"step": "CHC* → CH* + C*", "times": "3", "rev-vdW-DF2": [0.44, 1.3, -0.6, 1.7, 3.4], "r²SCAN+rVV10": [0.66, 1.51, -2.8, -0.1, 1.8], "optB88-vdW": [0.42, 1.31, -0.7, 1.6, 3.3], "RPBE": [0.5, 1.35, -1.1, 1.3, 3.1], "bonds_at_the_saddle": "C–C 1.96 Å", "log10_prefactor": 13.2}, {"step": "CH* → C* + H*", "times": "3", "rev-vdW-DF2": [0.43, 1.3, 0.7, 3.0, 4.5], "r²SCAN+rVV10": [0.42, 1.27, 1.0, 3.2, 4.7], "optB88-vdW": [0.48, 1.36, 0.1, 2.5, 4.1], "RPBE": [0.58, 1.43, -0.7, 1.8, 3.5], "bonds_at_the_saddle": "C–H 1.73 Å", "log10_prefactor": 14.4}, {"step": "C* + N* → CN*", "times": "6", "rev-vdW-DF2": [-0.42, 1.44, -1.7, 1.0, 2.8], "r²SCAN+rVV10": [-0.78, 1.46, -1.9, 0.7, 2.6], "optB88-vdW": [-0.45, 1.45, -1.8, 0.9, 2.7], "RPBE": [-0.55, 1.4, -1.2, 1.3, 3.1], "bonds_at_the_saddle": "C–N 1.88 Å", "log10_prefactor": 13.6}, {"step": "CN* + H* → HCN*", "times": "6", "rev-vdW-DF2": [-0.07, 1.0, 3.3, 5.2, 6.5], "r²SCAN+rVV10": [0.06, 1.1, 2.3, 4.3, 5.7], "optB88-vdW": [-0.07, 1.02, 3.1, 5.0, 6.3], "RPBE": [-0.09, 1.0, 3.3, 5.2, 6.5], "bonds_at_the_saddle": "C–H 1.66 Å", "log10_prefactor": 13.9}, {"step": "HCN* → HCN(g)", "times": "6", "rev-vdW-DF2": [1.7, 1.7, -0.9, 2.2, 4.3], "r²SCAN+rVV10": [1.92, 1.92, -3.2, 0.3, 2.7], "optB88-vdW": [1.55, 1.55, 0.7, 3.5, 5.4], "RPBE": [0.83, 0.83, 8.3, 9.8, 10.8], "log10_prefactor": 17.1}, {"step": "2 H* → H2*, with no saddle by assumption", "times": "6", "values": "as above"}, {"step": "H2* → H2(g)", "times": "6", "values": "as above"}]}]}, "competing_reactions": {"fastest_steps_of_each_reactant_and_ligand": {"Ni(acac)2*": [{"step": "Ni(acac)2* → Ni(CH3C(O)CHC(CH2)O)(acac)* + H*", "values": "as above"}, {"step": "Ni(acac)2* → Ni(acac)* + acac*", "note": "Its lowest proposed path only rose, with no saddle, so the barrier is a lower bound for that path.", "rev-vdW-DF2": [0.31, 0.6, 7.4, 8.6, 9.4], "r²SCAN+rVV10": [0.21, 0.39, 9.7, 10.5, 11.1], "optB88-vdW": [0.26, 0.52, 8.3, 9.3, 10.0], "RPBE": [-0.87, 0.25, 11.2, 11.7, 12.1], "log10_prefactor": 13.9}, {"step": "Ni(acac)2* + H* → Ni(acac)* + Hacac*", "note": "Its top is the highest of several saddles.", "rev-vdW-DF2": [0.78, 1.18, 0.7, 3.1, 4.9], "r²SCAN+rVV10": [0.92, 1.28, -0.3, 2.3, 4.2], "optB88-vdW": [0.71, 1.09, 1.6, 3.9, 5.5], "RPBE": [-0.58, 0.56, 7.3, 8.6, 9.5], "bonds_at_the_saddle": "Ni–O 2.45 Å, O–H 0.99 Å", "log10_prefactor": 13.6}, {"step": "Ni(acac)2* → Ni(acac)2(g)", "rev-vdW-DF2": [2.17, 2.17, -2.7, 1.5, 4.3], "r²SCAN+rVV10": [2.93, 2.93, -10.7, -5.2, -1.3], "optB88-vdW": [2.18, 2.18, -2.7, 1.4, 4.3], "RPBE": [-1.53, 0.0, 13.0, 13.1, 13.1], "log10_prefactor": 20.6}], "NH3*": [{"step": "NH3* → NH3(g)", "rev-vdW-DF2": [0.98, 0.98, 5.8, 7.3, 8.4], "r²SCAN+rVV10": [1.05, 1.05, 5.0, 6.7, 7.9], "optB88-vdW": [0.99, 0.99, 5.7, 7.3, 8.4], "RPBE": [0.47, 0.47, 11.1, 11.8, 12.2], "log10_prefactor": 15.9}, {"step": "NH3* + N* → NH2* + NH*", "values": "as above"}, {"step": "NH3* + O* → NH2* + OH*", "rev-vdW-DF2": [0.24, 1.02, 3.0, 4.7, 5.9], "r²SCAN+rVV10": [-0.02, 0.79, 5.3, 6.7, 7.6], "optB88-vdW": [0.25, 1.0, 3.1, 4.8, 6.1], "RPBE": [0.4, 1.07, 2.4, 4.3, 5.6], "bonds_at_the_saddle": "N–H 2.39 Å, H–O 0.98 Å", "log10_prefactor": 13.6}, {"step": "NH3* → NH2* + H*", "rev-vdW-DF2": [0.02, 1.26, 0.5, 2.5, 4.0], "r²SCAN+rVV10": [-0.06, 1.28, 0.3, 2.4, 3.9], "optB88-vdW": [0.07, 1.32, -0.2, 2.0, 3.5], "RPBE": [0.22, 1.45, -1.5, 0.9, 2.6], "bonds_at_the_saddle": "N–H 1.50 Å", "log10_prefactor": 13.6}], "H2*": [{"step": "H2* → 2 H*", "rev-vdW-DF2": [-0.82, 0.07, 13.0, 13.1, 13.1], "r²SCAN+rVV10": [-0.85, 0.07, 13.0, 13.1, 13.1], "optB88-vdW": [-0.79, 0.1, 12.8, 12.9, 12.9], "RPBE": [-0.76, 0.09, 12.9, 13.0, 13.0], "bonds_at_the_saddle": "H–H 1.13 Å", "log10_prefactor": 13.7}, {"step": "H2* → H2(g)", "values": "as above"}], "acac*": [{"step": "acac* → CH3C(O)CHC(CH2)O* + H*", "rev-vdW-DF2": [-0.05, 0.72, 7.3, 8.4, 9.2], "r²SCAN+rVV10": [-0.11, 0.85, 5.8, 7.2, 8.2], "optB88-vdW": [0.0, 0.74, 7.0, 8.2, 9.0], "RPBE": [0.05, 0.65, 7.9, 8.9, 9.7], "bonds_at_the_saddle": "C–H 1.47 Å", "log10_prefactor": 14.7}, {"step": "acac* + NH3* → Hacac* + NH2*", "rev-vdW-DF2": [0.49, 0.98, 3.1, 4.7, 5.8], "r²SCAN+rVV10": [0.65, 0.98, 3.1, 4.6, 5.7], "optB88-vdW": [0.51, 1.01, 2.8, 4.4, 5.5], "RPBE": [0.5, 1.08, 2.0, 3.7, 5.0], "bonds_at_the_saddle": "N–H 1.49 Å, O–H 1.10 Å", "log10_prefactor": 13.3}]}, "the_precursor_alone": {"about": "One dose and purge of the precursor on the clean face at 400 °C, in rev-vdW-DF2's simulation.", "gases_given_off_less_taken_up_per_nm2": {"H2(g)": 11, "CO(g)": 6.3, "Ni(acac)2(g)": -1.6, "CH2CO(g)": 0.056}, "left_on_each_nm2": {"C2*": 4.7, "C*": 0.093}, "one_of_its_routes": "Ni(acac)2(g) → Ni(s) + 4 CO(g) + 7 H2(g) + 3 C2*", "steps": [{"step": "Ni(acac)2(g) → Ni(acac)2*", "values": "as above"}, {"step": "Ni(acac)2* → Ni(CH3C(O)CHC(CH2)O)(acac)* + H*", "values": "as above"}, {"step": "Ni(CH3C(O)CHC(CH2)O)(acac)* → Ni(acac)* + CH3C(O)CHC(CH2)O*", "values": "as above"}, {"step": "Ni(acac)* → Ni(CH3C(O)CHC(CH2)O)* + H*", "values": "as above"}, {"step": "Ni(CH3C(O)CHC(CH2)O)* → Ni* + CH3C(O)CHC(CH2)O*", "values": "as above"}, {"step": "CH3C(O)CHC(CH2)O* → CH2C(O)CHC(CH2)O* + H*", "times": "2", "values": "as above"}, {"step": "CH2C(O)CHC(CH2)O* → CH2C(O)CHCO* + CH2*", "times": "2", "values": "as above"}, {"step": "CH2C(O)CHCO* → CH2C(CH)O* + CO*", "times": "2", "values": "as above"}, {"step": "CH2C(CH)O* → CH2CO* + CH*", "times": "2", "values": "as above"}, {"step": "CH2CO* → CHCO* + H*", "times": "2", "values": "as above"}, {"step": "CHCO* → CO* + CH*", "times": "2", "values": "as above"}, {"step": "CO* → CO(g)", "times": "4", "values": "as above"}, {"step": "CH2* → CH* + H*", "times": "2", "values": "as above"}, {"step": "2 CH* → C2H2*", "times": "3", "values": "as above"}, {"step": "C2H2* → CHC* + H*", "times": "3", "values": "as above"}, {"step": "CHC* → C2* + H*", "times": "3", "values": "as above"}, {"step": "2 H* → H2*, with no saddle by assumption", "times": "7", "values": "as above"}, {"step": "H2* → H2(g)", "times": "7", "values": "as above"}, {"step": "Ni* → Ni(s)", "values": "as above"}]}, "by_thermodynamics": {"about": "Each reactant's most favourable overall reaction by itself or with the film, whatever its rate, among the calculated solids and this network's gases, by rev-vdW-DF2's free energy at 300 °C.", "Ni(acac)2": {"reaction": "Ni(acac)2(g) → Ni(s) + 9/2 C(s) + 2 CO2(g) + 7/2 CH4(g)", "electronic energy, and free energy at 200, 300 and 400 °C with each gas at 1 bar, in eV": {"rev-vdW-DF2": [-2.75, -5.83, -6.41, -6.97], "r²SCAN+rVV10": [-2.54, -5.63, -6.2, -6.77], "optB88-vdW": [-2.71, -5.79, -6.37, -6.93], "RPBE": [-3.05, -6.14, -6.71, -7.27]}, "agreement": "The functionals agree on the sign at 300 °C, where they differ by up to 0.51 eV, or 8% of its mean size."}, "NH3": {"reaction": "NH3(g) → 3/2 H2(g) + 1/2 N2(g)", "electronic energy, and free energy at 200, 300 and 400 °C with each gas at 1 bar, in eV": {"rev-vdW-DF2": [0.84, -0.01, -0.12, -0.24], "r²SCAN+rVV10": [0.99, 0.14, 0.03, -0.09], "optB88-vdW": [0.77, -0.08, -0.19, -0.31], "RPBE": [0.8, -0.05, -0.16, -0.28]}, "agreement": "The functionals disagree on the sign at 300 °C, where they differ by up to 0.22 eV, or 176% of its mean size."}, "H2": "none"}, "decomposition_in_the_gas": {"method": "Single points in Gaussian bases in our DFT code, on PBE0-D3(BJ) structures, for the single steps that a search with the learned potential OrbMol-v2 found likeliest. Saddles have transition-state theory's rates, and bonds that break without one a ceiling, from rejoining at every collision. The rates are for 10 Pa of the vapour in 100 Pa of N2, and are forward ones alone, so less is lost where the products rejoin. Surfaces, chains and routes of several steps aren't counted, and can be far faster. Against 5 measured rates of silanes' and aluminium alkyls' eliminations at high pressure, the rates were off by a mean factor of 18.1 in ωB97M-V, 19.8 in PBE0-D3(BJ) and 86.0 in r²SCAN-D4. As free-energy barriers, in ωB97M-V, 8 differences between them of over 0.2 eV (0.68 on average) were 29% off, and 100% had the right sign. So ωB97M-V missed our pass mark (tenfold, with differences under 50% off and 85% right in sign). No transition metal's rate was checked, nor the slowing at low pressure. These rates aren't in the simulation.", "Ni(acac)2": {"fastest_at_400_°C": "Ni(acac)2 → Ni(acac)(CH3) + CH3C(O)CHCO", "doubts": ["Some of these results are doubtful; see the notes after them."], "log10 of a ceiling on the calculated channels' forward rate per second at 200, 300 and 400 °C": {"ωB97M-V": [-10.2, -6.0, -3.0], "PBE0-D3(BJ)": [-9.4, -5.3, -2.4], "r²SCAN-D4": [-10.0, -4.3, -0.3], "ωB97M(2)": [-12.4, -6.2, -1.9], "CCSD(T)": [-10.5, -4.7, -0.6]}, "notes_on_the_results": {"doubts": ["The fastest channel, Ni(acac)2 → Ni(acac)(CH3) + CH3C(O)CHCO, needs a change of spin, so its real rate may be lower by many powers of ten.", "ωB97M-V's barrier of Ni(acac)2 → Ni(acac)(CH3) + CH3C(O)CHCO is 31 kJ/mol above CCSD(T)'s 192 (both electronic), so the main value is unsure."]}}, "NH3": {"fastest_at_400_°C": "NH3 → NH2 + H", "log10 of a ceiling on the calculated channels' forward rate per second at 200, 300 and 400 °C": {"ωB97M-V": [-38.2, -29.6, -23.6], "PBE0-D3(BJ)": [-36.8, -28.6, -22.7], "r²SCAN-D4": [-36.3, -28.1, -22.3], "ωB97M(2)": [-38.4, -29.8, -23.8], "CCSD(T)": [-37.9, -29.4, -23.5]}}, "H2": {"fastest_at_400_°C": "H2 → 2 H", "log10 of a ceiling on the calculated channels' forward rate per second at 200, 300 and 400 °C": {"ωB97M-V": [-39.8, -31.6, -25.8], "PBE0-D3(BJ)": [-38.0, -30.1, -24.5], "r²SCAN-D4": [-39.4, -31.3, -25.6], "ωB97M(2)": [-39.8, -31.6, -25.8], "CCSD(T)": [-40.2, -31.9, -26.1]}}}}, "simulated_growth": {"about": "Simulated every 25 °C. Growth is the metal's atoms a nm² in the last cycle, and counts from 0.15. It's unlimited, as in chemical vapour deposition, if it's over 30 or if a dose of the precursor by itself still deposits over a quarter as much after 200 to 1,900 s of it, on the shared steps, which lack any traps or routes that this cycle's add. That deposit may then still be changing, by tenfold or more. What one reactant deposits otherwise is named at about that share, and etching is a net loss of the metal. Such rates assume an endless supply of gas. Self-limited growth needn't be saturated, since the cycle may clear the residues that stop a reactant by itself. A window is where growth is self-limited, the metal's share of the deposit is within 9 at.% of the film's, the precursor doesn't go on depositing with its residues, and no foreign solid is named. One is named only if it's favoured at the end of every dose (in unlimited growth, of the precursor's), among the elements and the incomplete set of compounds, nearly all binary, that were calculated. The face also has to hold over one atom a nm² of each of its foreign elements, even if only in whole ligands, so a solid may be favoured within a window too. Of several, the one that gains most for each of its atoms is named, though another may be more stable. All four functionals put every checked deposition from a halide, a carbonyl or RuO4 too far uphill, by about half of its enthalpy's mean size, so a lack of growth, or etching, may be false even where they agree.", "doubt": "With no Hubbard U, rev-vdW-DF2 forms NiO from its elements with a static energy of -1.50 eV, 40% less in size than r²SCAN+rVV10's -2.51, so it may miss an oxide. The precursor's carbon has no sink in the model's main runs, so any that stays shuts the face, and limits the growth by assumption. A lack of deposition by the precursor alone, or a window's upper end, is therefore no sign that it's stable. In the other limit, if its carbon can also become graphite with no barrier, which may be too easy, the precursor alone first goes on depositing at 225 °C in rev-vdW-DF2. Only bare C atoms and chains become graphite, so any other fragments can jam the face, and delay that by over 100 K.", "rev-vdW-DF2": {"outcomes": {"50 to 150 °C": "no growth of Ni, with solid C favoured", "175 to 200 °C": "no growth of Ni", "225 to 650 °C": "self-limited growth"}, "°C": [100, 150, 200, 250, 300, 350, 400], "Ni in a cycle": [0, 0, 0.11, 1.2, 1.6, 1.6, 1.6], "Ni from the precursor alone, with no sink for its carbon": [0, 0, 0, 0, 0, 0, 0], "Ni from the precursor alone, if its residues can form solids, and its carbon graphite, with no barrier": [0, 0, 0.069, 2.1, 30, 280, 1900], "C left in broken ligands by its first dose": [9.5, 9.5, 9.4, 9.0, 9.5, 9.5, 9.5], "at_200_°C_where_the_cycles_give_no_growth": {"left_on_each_nm2": {"CO*": 8.6, "N*": 4.5, "NH*": 0.087}, "most_limiting_step": "CO* → CO(g), in the dose and purge of Ni(acac)2. Its barrier on the bare face is 2.01 eV. Made ten times faster both ways, it raises the growth a few cycles later from 0.11 to 0.54, the most of 27 tried that pile up no residue. Over the last 20 of 200 more cycles the mean growth is 0.54 with that haste, and 0.11 without."}}, "r²SCAN+rVV10": {"outcomes": {"50 to 175 °C": "no growth of Ni", "200 to 650 °C": "self-limited growth"}, "°C": [100, 150, 200, 250, 300, 350, 400], "Ni in a cycle": [0, 0.014, 0.44, 1.6, 1.6, 1.6, 1.6], "Ni from the precursor alone, with no sink for its carbon": [0, 0, 0, 0, 0, 0, 0], "Ni from the precursor alone, if its residues can form solids, and its carbon graphite, with no barrier": [0, 0.014, 0.41, 8.4, 110, 990, 6300], "C left in broken ligands by its first dose": [8.1, 9.5, 9.5, 9.5, 9.5, 9.5, 9.5], "at_175_°C_where_the_cycles_give_no_growth": {"left_on_each_nm2": {"CO*": 8.9, "NH*": 0.74, "N*": 0.17}, "most_limiting_step": "CO* → CO(g), in the dose and purge of Ni(acac)2. Its barrier on the bare face is 2.03 eV. Made ten times faster both ways, it raises the growth a few cycles later from 0.087 to 0.4, the most of 25 tried that pile up no residue. Over the last 20 of 200 more cycles the mean growth is 0.41 with that haste, and 0.087 without."}}, "optB88-vdW": {"outcomes": {"50 to 175 °C": "no growth of Ni, with solid C favoured", "200 to 650 °C": "self-limited growth"}, "°C": [100, 150, 200, 250, 300, 350, 400], "Ni in a cycle": [0.006, 0.014, 0.44, 1.7, 1.7, 1.7, 1.7], "Ni from the precursor alone, with no sink for its carbon": [0, 0, 0, 0, 0, 0, 0], "Ni from the precursor alone, if its residues can form solids, and its carbon graphite, with no barrier": [0, 0.018, 0.35, 8.0, 100, 850, 5300], "C left in broken ligands by its first dose": [9.7, 9.5, 9.4, 9.4, 9.5, 9.5, 9.5], "at_175_°C_where_the_cycles_give_no_growth": {"left_on_each_nm2": {"CO*": 8.9, "N*": 3.6, "NH*": 1.1}, "most_limiting_step": "CO* → CO(g), in the dose and purge of Ni(acac)2. Its barrier on the bare face is 1.93 eV. Made ten times faster both ways, it raises the growth a few cycles later from 0.085 to 0.44, the most of 27 tried that pile up no residue. Over the last 20 of 200 more cycles the mean growth is 0.44 with that haste, and 0.085 without."}}, "RPBE": {"outcomes": {"50 to 650 °C": "no growth of Ni"}, "°C": [100, 150, 200, 250, 300, 350, 400], "Ni in a cycle": [0, 0, 0, 0, 0, 0, 0], "Ni from the precursor alone, with no sink for its carbon": [0, 0, 0, 0, 0, 0, 0], "Ni from the precursor alone, if its residues can form solids, and its carbon graphite, with no barrier": [0, 0, 0, 0, 0, 0, 0], "C left in broken ligands by its first dose": [0, 0, 0, 0, 0, 0, 0], "at_400_°C_where_the_cycles_give_no_growth": {"left_on_each_nm2": {"N*": 0.092}}}, "rev-vdW-DF2, if every adsorbate crowds every other": {"50 to 150 °C": "no growth of Ni, with solid C favoured", "175 °C": "self-limited growth, with solid C favoured", "200 to 650 °C": "self-limited growth"}}, "one_simulated_cycle": {"about": "Cycle 3 of rev-vdW-DF2's simulation at 325 °C, on each nm². Only the largest amounts are given.", "doses": [{"dose": "Ni(acac)2", "gases_given_off_less_taken_up": {"H2(g)": 11, "CO(g)": 6.3, "Ni(acac)2(g)": -1.6, "HCN(g)": 0.17, "CH2CO(g)": 0.035}, "left_after_its_purge": {"C2*": 4.2, "N*": 0.75, "CHC*": 0.39, "C*": 0.056}}, {"dose": "NH3", "gases_given_off_less_taken_up": {"H2(g)": 160, "NH3(g)": -110, "N2(g)": 47, "HCN(g)": 8.9}, "left_after_its_purge": {"N*": 4.7, "CN*": 0.38}}, {"dose": "H2", "gases_given_off_less_taken_up": {"H2(g)": -5.8, "NH3(g)": 3.7, "HCN(g)": 0.38}, "left_after_its_purge": {"N*": 0.95}}]}, "simulated_window_up_to_400_°C": {"rev-vdW-DF2": "225 to 400 °C", "r²SCAN+rVV10": "200 to 400 °C", "optB88-vdW": "200 to 400 °C", "RPBE": "none", "agreement": "The functionals disagree on whether there is one.", "rev-vdW-DF2, if every adsorbate crowds every other": "200 to 400 °C", "what the precursor's own deposition leaves of each window if its carbon can also become graphite with no barrier": {"rev-vdW-DF2": "none", "r²SCAN+rVV10": "none", "optB88-vdW": "none"}, "caveat": "Within rev-vdW-DF2's window, a long dose of the precursor by itself favours solid C. It might go on decomposing on that solid, which the model can't show, so a real window may end far lower.", "solids_within_a_cycle": "At 325 °C rev-vdW-DF2 favours solid C after Ni(acac)2, by 0.99 eV an atom; and Ni3N (which is unstable to its elements at 300 °C, and so stands for an impure film) after NH3, by 0.06 eV an atom. The model keeps such atoms on top, for another dose to remove, so a real film may be less pure, or that solid."}}